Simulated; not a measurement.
{"what": "the S 2p, Si 2p and N 1s XPS lines at a defect", "defect": "a dangling bond on N, backed by two Si", "passivant": "S in place of the N", "place": "3.7 Å into the amorphous Si₄O₅N₂ from interface 2, Si(001) under Si₄O₅N₂", "stack": "Si₄O₅N₂ on Si(001)", "series": ["XPS lines: one dangling bond's passivants (at H146, a dangling bond on N, backed by two Si) in a stack of Si₄O₅N₂ on Si(001), by the passivant", "XPS lines: S in place of the N on the dangling bonds in a stack of Si₄O₅N₂ on Si(001)"], "model": "The clean cell has 236 atoms and is 11.5 × 11.5 Å in the plane. It repeats 18 Å of Si and 11 Å of amorphous Si₄O₅N₂, with no vacuum. In the plane the Si has r²SCAN's lattice constant (a = 5.444 Å). The film is one small, fully bonded network of about 2.4 g/cm³, which stands in for the glass. The channel's atoms with one, two and three bonds to O or N number 4, 4 and 1 at interface 1, and 4, 5 and 3 at interface 2. The cell is one of 48 networks that were annealed by switching bonds under a model of springs, with six H atoms on chosen sorts of site. The learned potential PET-MAD relaxed the lowest, and r²SCAN chose among eight for a low energy, a clean gap, a small field in the channel and a usual density. The cell was aged until 47 anneals and pushes with PET-MAD proposed nothing that r²SCAN put 0.01 eV lower. r²SCAN then relaxed its atoms and its period. A real interface has many local structures, and this is only one.", "method": "XPS binding energies by ΔSCF in VASP 6.6.1, with plane waves to 420 eV and PAW potentials, in the screened hybrid HSE06, the meta-GGA r²SCAN and the GGA PBEsol, each self-consistent. A binding energy is the total energy with one core electron taken from one atom, less the ground state's, with the atoms held. The valence electrons relax about the hole. The hole is spherical and has no spin, and the other core electrons are frozen, so there are no multiplets, spin–orbit splittings, satellites or widths. The structures were relaxed beforehand in our DFT code's HSE06. The runs have the one k-point (¼, ¼, ¼). The electron leaves the cell, and the hole's periodic images are removed by this study's own solution of Komsa and Pasquarello's model, with the layers' calculated optical permittivities. That leaves a lone hole at its nearest interface, with the thick layer on each side going on for ever, and with any layer of under 8.5 Å between them as it is. No layer has free carriers. The defect has the lowest form that a search found near its site, from starts that were built by rule or proposed by learned potentials. It's named as it was built, and its bonds show what it became. Only a few of the added and near atoms have a hole. Most near ones were picked for a bond to an added atom or for the largest change of their potential in our DFT code, so they aren't typical. Each charge has the spin that a search for lower electronic states found in our DFT code, and keeps it with the hole. Of the charges that stayed at the defect, those given are up to three that HSE06 has lowest as the Fermi level crosses the gap of Si, with the one at its top, and the neutral one of a bare O vacancy. None under −4 was tried, and those over +4 only for some impurities and added protons. The defect's own images are removed by that model too, with static permittivities, and its cell is lined up with the clean stack at the far atoms. The PAW files are H, N, O, S_GW and Si_GW. VASP's warning from BRMIX comes once, as a charged cell's run starts from neutral atoms' densities, and is harmless there. Where mixing didn't settle, a run went on by direct minimisation, and any error from FEXCP is that first try's.", "known_errors": "Against measurements, this study's HSE06 values (r²SCAN's at metals) were off on average by 0.32 eV (28.4%) in 55 shifts of atoms at interfaces or defects (with the right sign in 50 of the 51 of 0.3 eV or more), 0.33 eV (12.1%) in 16 shifts between layers (with the right sign in 16 of the 16 of 0.3 eV or more) and 0.42 eV (42% of a typical shift of 1 eV) in 38 lines counted from another element's or from a metal's Fermi level. Our marks are 25% with nine right signs in ten for each of the first two groups, and 0.5 eV for the third. By those, the first misses. Without GeO₂'s values, whose miss led us to change Ge's PAW file, the first group was 0.29 eV (26.6%) off, and the first misses. 49 more measured values have no calculated one. A measured peak's assignment to a bonding is itself often inferred, and some were measured on another shell, as Ga's and Ge's 3d. Of the shifts in the first two groups, Si's 36 were 0.20 eV (10.8%) off. As a test of the frozen core, HSE06's shifts between gas molecules were set against all-electron ΔSCF in PySCF: S 2p was, on average over 2 shifts, 0.52 eV (7%) too large; Si 2p was, on average over 5 shifts, 0.26 eV (12%) too large; N 1s was, on average over 5 shifts, 0.07 eV (2%) off. In r²SCAN, a cell of twice the area moved six shifts in three clean stacks by up to 0.04 eV (4% of a shift of 1 eV), and a 4 × 4 mesh of k-points by up to 0.01. A shift between two layers includes this model's interface dipole. Its error can only be judged from the band offsets, which have the functional's own error too. Over this study's defects the size checks average 0.02, 0.03 and 0.07 eV at charges 0, ±1 and ±2 (about 9, 3 and 6% of the initial-state changes), though far-reaching forms have none. At ±3 and ±4, where few have one, the correction for the defect's images averages 0.4 eV (25%). No higher charge has one, so those are the least sure. ", "conventions": "A shift is positive where the binding energy is higher, and counts from a layer's mean line in the clean stack: Si 2p from that of the Si and N 1s from that of the amorphous Si₄O₅N₂. A mean line is that of the layer's regular inner atoms, with their mean initial state and the mean screening of up to three of them. A shift's initial-state part is that of the core's Kohn–Sham level in the ground state, and its final-state part is the rest, which comes from how the hole is screened. Each binding energy is calculated as a difference from the same line in a gas, and put on an absolute scale by the measured S 2p₃/₂ at 170.2 eV in H₂S (as given in Jolly, Lawrence Berkeley Laboratory report LBL-2565, 1974), Si 2p at 107.3 eV in SiH₄ (as given in Ozaki, arXiv:1607.05544, 2016) and N 1s at 405.56 eV in NH₃ (as given in Huang, J. Chem. Theory Comput., 20, 7990, 2024). A shift uses no measured value. The valence edge of Si is its bulk's, at the layer's middle in the clean stack, in each functional's own bands, and a crystal's includes spin–orbit coupling. Its distance from this cell's last filled level is our DFT code's, with r²SCAN's for PBEsol. A measurement from the Fermi level is higher by that level's height over the edge. An IAO charge is an atom's charge in our DFT code's intrinsic atomic orbitals, in HSE06, without the hole. Atoms keep their numbers in the clean stack. A depth counts from the plane that divides two layers, which an interface's own atoms can lie on either side of. Both interfaces are Si(001) under Si₄O₅N₂. Added atoms follow the last. A change is an atom's binding energy with the defect, less its own in the clean stack. Places in Å count from the defect's centre, with z across the layers.", "mean_lines_of_the_clean_stack": [{"line": "Si 2p", "layer": "Si", "inner_atoms": 81, "of_which_a_hole_counts_in_the_mean": 1, "shift_eV": "the zero", "Si 2p binding energy from the valence edge of Si, eV": {"HSE06": 99.16, "r²SCAN": 99.3, "PBEsol": 99.62}, "standard_deviation_of_their_initial_state_shifts_in_PBEsol_eV": 0.12, "slope_of_the_layer's_initial_state_shifts_along_z_in_PBEsol_eV_per_nm": 0.03, "part of the line that is screening by the other layers, in the continuum model, eV": 0.02}, {"line": "Si 2p", "layer": "amorphous Si₄O₅N₂", "inner_atoms": 14, "of_which_a_hole_counts_in_the_mean": 3, "shift_eV": {"HSE06": 3.64, "r²SCAN": 3.76, "PBEsol": 3.39}, "Si 2p binding energy from the valence edge of Si, eV": {"HSE06": 102.8, "r²SCAN": 103.06, "PBEsol": 103.01}, "standard_deviation_of_their_initial_state_shifts_in_PBEsol_eV": 0.24, "slope_of_the_layer's_initial_state_shifts_along_z_in_PBEsol_eV_per_nm": -0.26, "part of the line that is screening by the other layers, in the continuum model, eV": -0.2}, {"line": "N 1s", "layer": "amorphous Si₄O₅N₂", "inner_atoms": 5, "of_which_a_hole_counts_in_the_mean": 3, "shift_eV": "the zero", "N 1s binding energy from the valence edge of Si, eV": {"HSE06": 397.67, "r²SCAN": 397.91, "PBEsol": 398.19}, "standard_deviation_of_their_initial_state_shifts_in_PBEsol_eV": 0.24, "slope_of_the_layer's_initial_state_shifts_along_z_in_PBEsol_eV_per_nm": -0.26, "part of the line that is screening by the other layers, in the continuum model, eV": -0.27}], "the_same_atoms_in_the_clean_stack": [{"atom": "Si151", "place": "3.6 Å into the amorphous Si₄O₅N₂ from interface 2", "bonds_angstrom": {"O235": 1.622, "N123": 1.697, "N145": 1.711, "N124": 1.792}, "iao_charge": 1.58, "Si 2p shift, eV": {"HSE06": 2.78, "r²SCAN": 2.89, "PBEsol": 2.57}, "parts_of_PBEsol's_shift_eV": {"initial_state": 0.91, "final_state": 1.66}}, {"atom": "Si153", "place": "2.7 Å into the amorphous Si₄O₅N₂ from interface 2", "bonds_angstrom": {"O221": 1.632, "O217": 1.638, "N145": 1.708, "N130": 1.72}, "iao_charge": 1.67, "Si 2p shift, eV": {"HSE06": 2.98, "r²SCAN": 3.1, "PBEsol": 2.75}, "parts_of_PBEsol's_shift_eV": {"initial_state": 1.02, "final_state": 1.73}}, {"atom": "N124", "place": "3.9 Å into the amorphous Si₄O₅N₂ from interface 2", "bonds_angstrom": {"Si161": 1.713, "Si158": 1.737, "Si151": 1.792}, "bond_angles_degrees": [110, 115, 125], "iao_charge": -1.14, "N 1s shift, eV": {"HSE06": -0.12, "r²SCAN": -0.12, "PBEsol": -0.13}, "parts_of_PBEsol's_shift_eV": {"initial_state": 0.07, "final_state": -0.2}}], "with_the_defect": [{"charge": "0", "net_spin_moment_mu_B": 0, "Fermi levels at which our DFT code's HSE06 has it lowest of the charges that stayed at the defect, in eV over the valence edge of Si where that layer comes nearest, in a gap of 1.13 eV": [0.0, 1.13], "place": "4.0 Å into the amorphous Si₄O₅N₂ from interface 2", "new_bonds_angstrom": {"Si151–S237": 2.12, "Si153–S237": 2.1}, "atoms_with_a_hole": [{"atom": "S237", "which": "added", "place": "4.0 Å into the amorphous Si₄O₅N₂ from interface 2", "bonds_angstrom": {"Si153": 2.1, "Si151": 2.115}, "bond_angles_degrees": [95], "iao_charge": -0.43, "S 2p₃/₂ binding energy from the valence edge of Si, eV": {"HSE06": 161.86, "r²SCAN": 162.13, "PBEsol": 162.32}}, {"atom": "Si151", "which": "bonded to the added S", "place": "3.6 Å into the amorphous Si₄O₅N₂ from interface 2", "bonds_angstrom": {"O235": 1.617, "N123": 1.695, "N124": 1.775, "S237": 2.115}, "iao_charge": 1.4, "Si 2p shift, eV": {"HSE06": 2.83, "r²SCAN": 2.92, "PBEsol": 2.59}, "parts_of_PBEsol's_shift_eV": {"initial_state": 1.15, "final_state": 1.44}, "change_eV": {"HSE06": 0.05, "r²SCAN": 0.03, "PBEsol": 0.02}, "parts_of_PBEsol's_change_eV": {"initial_state": 0.24, "final_state": -0.22}}, {"atom": "Si153", "which": "bonded to the added S", "place": "2.7 Å into the amorphous Si₄O₅N₂ from interface 2", "bonds_angstrom": {"O221": 1.626, "O217": 1.632, "N130": 1.709, "S237": 2.1}, "iao_charge": 1.49, "Si 2p shift, eV": {"HSE06": 3.02, "r²SCAN": 3.12, "PBEsol": 2.77}, "parts_of_PBEsol's_shift_eV": {"initial_state": 1.25, "final_state": 1.52}, "change_eV": {"HSE06": 0.03, "r²SCAN": 0.02, "PBEsol": 0.02}, "parts_of_PBEsol's_change_eV": {"initial_state": 0.23, "final_state": -0.21}}, {"atom": "N124", "which": "3.3 Å from the defect's centre", "place": "4.0 Å into the amorphous Si₄O₅N₂ from interface 2", "bonds_angstrom": {"Si161": 1.718, "Si158": 1.743, "Si151": 1.775}, "bond_angles_degrees": [110, 116, 126], "iao_charge": -1.13, "N 1s shift, eV": {"HSE06": 0.01, "r²SCAN": 0.01, "PBEsol": -0.01}, "parts_of_PBEsol's_shift_eV": {"initial_state": 0.24, "final_state": -0.25}, "change_eV": {"HSE06": 0.13, "r²SCAN": 0.13, "PBEsol": 0.12}, "parts_of_PBEsol's_change_eV": {"initial_state": 0.18, "final_state": -0.06}}], "near_atoms_angstrom": {"S237": [0.0, 0.0, 0.0], "Si153": [-1.47, 0.58, 1.38], "Si151": [1.32, 1.59, 0.44], "O235": [2.63, 1.09, -0.37], "O217": [-2.54, 1.52, 0.58], "N130": [-2.09, -0.86, 2.05], "O221": [-0.82, 1.47, 2.58], "O227": [1.6, -0.35, -2.64], "N123": [1.74, 1.62, 2.08], "N124": [0.7, 3.22, 0.08], "O196": [1.02, 2.19, -2.28], "O190": [-1.49, 2.89, -1.45], "Si161": [0.1, 3.28, -1.53], "Si156": [-1.09, -1.79, 3.15], "O189": [0.9, -2.84, -2.38], "Si154": [2.17, -1.84, -2.57], "Si179": [1.94, 1.15, -3.11]}, "PBEsol's initial-state changes of the near atoms' lines, with no hole, eV": {"Si153 2p": 0.23, "Si151 2p": 0.24, "O235 1s": -0.02, "O217 1s": 0.14, "N130 1s": -0.06, "O221 1s": 0.16, "O227 1s": -0.15, "N123 1s": 0.1, "N124 1s": 0.18, "O196 1s": 0.01, "O190 1s": 0.08, "Si161 2p": 0.08, "Si156 2p": 0.01, "O189 1s": -0.09, "Si154 2p": -0.1, "Si179 2p": -0.04}}], "agreement_of_the_functionals_on_the_changes": {"margin": 0.1, "all methods": {"on_each_atom's_sign": {"agree": 1, "disagree": 0, "too_close_to_tell": 2}, "on_each_pair's_order": {"agree": 0, "disagree": 0, "too_close_to_tell": 3}}, "r²SCAN against HSE06": {"on_each_atom's_sign": {"agree": 1, "disagree": 0, "too_close_to_tell": 2}, "on_each_pair's_order": {"agree": 0, "disagree": 0, "too_close_to_tell": 3}, "mean_difference": -0.01, "mean_absolute_difference_as_percent_of_the_mean_size": null, "mean_absolute_difference_in_changes_between_atoms_as_percent_of_their_mean_size": null}, "PBEsol against HSE06": {"on_each_atom's_sign": {"agree": 1, "disagree": 0, "too_close_to_tell": 2}, "on_each_pair's_order": {"agree": 0, "disagree": 0, "too_close_to_tell": 3}, "mean_difference": -0.0167, "mean_absolute_difference_as_percent_of_the_mean_size": null, "mean_absolute_difference_in_changes_between_atoms_as_percent_of_their_mean_size": null}}, "median minutes for one hole on 32 CPUs, with each functional starting from the last one's orbitals": {"PBEsol": 3.2, "r²SCAN": 4.3, "HSE06": 16.4}, "run_times": ["single points of the ground state in VASP, in PBEsol, then r²SCAN, then HSE06, 2 runs (235 to 236 atoms): 1,579 to 1,782 s each on 32 vCPUs (AMD EPYC, Intel Xeon).", "single points with a core hole in VASP, in PBEsol, then r²SCAN, then HSE06, 14 runs (235 to 236 atoms): 1,089 to 2,112 s each on 32 vCPUs (AMD EPYC, Intel Xeon)."]}